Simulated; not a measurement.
{"formula": "La3ReO8", "space_group": "Cmcm", "property": "electric field gradients and quadrupole couplings", "method": {"name": "r²SCAN", "program": "dft", "known_error": "In our tests on 74 crystals, 83 quadrupole couplings of various elements lay typically 10% from the measured ones, and within 25% four times in five, though small ones can be far off."}, "notes": ["The gradients are for atoms at rest. Vzz is the tensor's principal value of largest size. A coupling is the size of eQVzz/h, for the isotope's tabulated quadrupole moment Q (Stone, IAEA, INDC(NDS)-0833, 2021). A site's number counts its element's sites in the structure's order. The gradients are calculated with harder PAW data than usual, which can change the gradients at elements other than Re by about a tenth.", "Spin–orbit coupling is left out, which can move the gradients at and beside Re. In our tests it moved some heavy elements' by next to nothing, and Bi's in Bi₂Se₃ by over half.", "The remaining notes are on the crystal's structure and ground state.", "The gap in r²SCAN is typically 20 to 30% too narrow, by our tests."], "values": {"sites": {"La1": {"Vzz_1e21_V_per_m2": -7.89, "asymmetry": 0.02, "isotope": "139La", "quadrupole_coupling_size_MHz": 39.3, "highest_NQR_line_MHz": 8.42}, "La2": {"Vzz_1e21_V_per_m2": -24.0, "asymmetry": 0.23, "isotope": "139La", "quadrupole_coupling_size_MHz": 120, "highest_NQR_line_MHz": 25.5}, "Re": {"Vzz_1e21_V_per_m2": 6.66, "asymmetry": 0.43, "Vzz_axis": "along a (towards a neighbouring O)", "isotope": "187Re", "quadrupole_coupling_size_MHz": 312, "highest_NQR_line_MHz": 90.6}, "O1": {"Vzz_1e21_V_per_m2": 1.11, "asymmetry": 0.27, "isotope": "17O", "quadrupole_coupling_size_MHz": 0.688, "highest_NQR_line_MHz": 0.203}, "O2": {"Vzz_1e21_V_per_m2": -2.69, "asymmetry": 0.34, "isotope": "17O", "quadrupole_coupling_size_MHz": 1.66, "highest_NQR_line_MHz": 0.488}, "O3": {"Vzz_1e21_V_per_m2": 0.99, "asymmetry": 0.33, "isotope": "17O", "quadrupole_coupling_size_MHz": 0.613, "highest_NQR_line_MHz": 0.18}, "O4": {"Vzz_1e21_V_per_m2": 1.77, "asymmetry": 0.56, "isotope": "17O", "quadrupole_coupling_size_MHz": 1.09, "highest_NQR_line_MHz": 0.311}, "O5": {"Vzz_1e21_V_per_m2": 1.69, "asymmetry": 0.75, "isotope": "17O", "quadrupole_coupling_size_MHz": 1.05, "highest_NQR_line_MHz": 0.288}}}, "structure": {"cell": {"a": 8.69, "b": 12.465, "c": 6.23}, "sites": [["La", "4c", 0, 0.1027, 0.25], ["La", "8g", 0.2238, 0.3847, 0.25], ["Re", "4c", 0, 0.6803, 0.25], ["O", "4c", 0, 0.5345, 0.25], ["O", "4c", 0, 0.8365, 0.25], ["O", "8e", 0.1641, 0, 0], ["O", "8f", 0, 0.3042, 0.0472], ["O", "8g", 0.217, 0.6877, 0.25]], "relaxed_in": "r²SCAN", "starting_structure": "a calculated one from the Materials Project"}, "ground_state": {"method": "r²SCAN", "program": "dft", "energy_above_hull_meV_per_atom": 17, "magnetic_order": "none"}, "notes_on_the_results": {"notes": ["By Löwdin's projections, Re's d orbitals hold 4.49 electrons, and dxy + dx²−y² − (dxz + dyz)/2 − dz² is +0.01, with z along the axis of Vzz. These counts move charge from anions to cations, so they compare only between sites with like neighbours, and to about 0.03 electron. A positive imbalance makes Vzz more positive, but uneven p orbitals, which aren't counted, often outweigh it.", "The remaining notes are on the crystal's structure and ground state.", "The crystal's relaxation began in space group P2_1/m with 24 atoms in the primitive cell, and ended within 0.03 Å of the higher symmetry of space group Cmcm.", "The crystal lies 17 meV per atom above another structure of this formula, one built by analogy with a form of Pr₃ReO₈, in space group P2_1/c."]}, "run_times": {"this_property": ["r²SCAN single point with electric field gradients (24 atoms, 120 k-points, 800 eV cutoff): 35 s on 16 vCPUs (AMD EPYC).", "r²SCAN single point (24 atoms, 120 k-points): 15 s on 16 vCPUs (AMD EPYC).", "Together these used 13 vCPU-minutes."]}}